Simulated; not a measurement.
{"fragment": "O2", "formula": "O2", "covered_by": "CH2CHCH2*, 3 in the cell, or 3.0 a nm²", "face": "Rh(111)", "about": "Part of a network of reactions for the thermal atomic layer deposition of Rh on itself. The slab was cut from the crystal at rev-vdW-DF2's lattice (a = 3.811 Å), and is 6.6 Å thick, with its lowest 50% of atoms held. In rev-vdW-DF2's tests of this slab with Cl, CO and an adatom, a finer k-mesh than the energies' moved an energy of adsorption by up to 0.01 eV (0.6%), a wider cell (where the site was the same) by 0.04 eV (2.1%), and more held layers by 0.06 eV (3.0%), where the percentages are of those energies' mean size. The clean slab has no moment in rev-vdW-DF2, but r²SCAN+rVV10 has a magnetic state that is 3 meV an atom lower, which isn't used.", "method": "Plane-wave PAW DFT in our DFT code. rev-vdW-DF2 made the structures and vibrations, from starts that learned potentials proposed, and r²SCAN+rVV10, optB88-vdW and RPBE are single points on those structures. optB88-vdW is close kin to rev-vdW-DF2, so their agreement shows little. RPBE has no dispersion, so it binds large fragments too weakly, to the slab and to each other. A star marks what is adsorbed. Energies are electronic, with no zero-point energy unless they say so. PET-MAD ran with D3 dispersion. The slab is Rh64, with its lowest 32 atoms held, in a cell of 1.01 nm² by 22.5 Å, with a dipole correction. Its k-mesh is 2×2 shifted for structures and 3×3 shifted for energies, which are extrapolated from a Gaussian smearing of 0.2 eV. Each energy had a search for lower electronic states. rev-vdW-DF2's also tested for a magnet, and the other methods have spin only where it found one. In a bond or a structure the slab's atoms are marked (s) and the layer's (l), and z is from the slab's highest atom under the layer alone. Atoms count as bonded within 1.22 times the sum of their covalent radii plus 0.1 Å, and hollows of different stacking aren't told apart. Wavenumbers are with the slab held still, so by the reduced mass the stretch of a bond to one of its atoms is too low, by up to about half where that atom is much the lighter. The layer is held still too, so the stretch of a heavy atom's bond to one of its light atoms can be several times too low. The layer's copies are spectators, and whatever the equation names is added to them. Every structure has that same count, which stay whole on the slab but are arranged anew, and its energy is taken against the layer alone, as its own search arranged it, which needn't be the lowest way. What is added can squeeze the spectators into the rest of a small cell, which can cost more than on a wide face at this coverage. Only a metal atom that is added, bare or in a complex, may bond to spectators, and not if one of its ligands is their like. Any other bond to one counts as another species, and so as another step. Whether such a layer would form, or last at a process's temperature, isn't tested here.", "the_layer_alone_in_rev-vdW-DF2": {"copies_by_their_bonds": {"C to 1 Rh (×3)": 3}}, "known_errors": ["Against 9 binding energies of H, O and small molecules on Ru, Rh and Ir, derived from measurements, the mean absolute error was 0.33 eV (29% of the mean size) in rev-vdW-DF2, 0.49 (43%) in r²SCAN+rVV10, 0.33 (29%) in optB88-vdW and 0.29 (25%) in RPBE. In rev-vdW-DF2, all of them were too strong. RPBE's error is mostly that of NH₃ and two alkanes, which it binds too weakly or not at all. In rev-vdW-DF2, 7 differences between them of over 0.2 eV (0.61 on average) were 25% off, and 100% had the right sign. So rev-vdW-DF2 missed our pass mark (0.2 eV and 25%, with differences under 50% off and 85% right in sign). Trends between faces are barely tested. No measured case had a halogen, a precursor or a large ligand, or was on Mo or a compound.", "That check is of clean faces. Among spectators only two values were checked, water's binding among O on Ru and CO's barrier to burning among O on Rh (with 0.44 of a layer, against the measured 0.5), and the mean absolute error was 0.18 eV (20% of the mean size) in rev-vdW-DF2, 0.33 (37%) in r²SCAN+rVV10, 0.18 (21%) in optB88-vdW and 0.27 (30%) in RPBE. These are too few for a pass.", "A lower arrangement may exist. A fragment that is no step's reactant has seldom had such a start.", "Of 161 random states and tops on covered faces, a search twice as long from another seed found one lower by over 0.1 eV for 29 (18%), by 1.12 eV at most, and only a higher one for 25. It found one for 1 of the 2 that had none.", "In 14 random cases with no spin in the narrower cells, VASP's r²SCAN+rVV10 gave the saddles' heights over their two ends within 0.008 eV of this program's on average (1.0% of their mean size), and 0.04 eV at worst."], "search": "The learned potential PET-MAD relaxed 56 starts, and then 32 changes to the lowest. The starts brought the free molecule down onto the layer or into a hole in it, or took its poses from the clean face, so a lower form may lie behind a barrier. Another learned potential relaxed the lowest again. DFT relaxed 5 of the proposed structures.", "reaction": "O2(g) → O2*", "its_energy_eV": {"covered": {"rev-vdW-DF2": -1.86, "r²SCAN+rVV10": -1.89, "optB88-vdW": -1.91, "RPBE": -0.83, "range": "1.08 eV, 67% of their mean size (0.05 eV without RPBE)", "signs": "agree"}}, "in_rev-vdW-DF2": {"bonded": "O to 2 Rh; O to 1 Rh", "bonds_to_the_slab_Å": {"O1–Rh(s)": [2.1, 2.12], "O2–Rh(s)": [1.98]}, "own_bonds_Å": {"O1–O2": 1.46}, "bader_charge_e": -0.85, "bader_charges_e": {"O1": -0.43, "O2": -0.42}, "work_function_eV": {"the_layer_alone": 4.13, "with_it": 4.4}, "wavenumbers_cm-1": "185 218 285 363 463 620", "to_the_nearest_spectators_Å": ["O2–H(l) 2.27", "O2–H(l) 2.45", "O1–H(l) 2.58"], "structure_Å": "O1 0.00 0.00 1.47; O2 -0.11 1.43 1.71; Rh(s) 1.34 -0.21 -0.13; Rh(s) -1.29 -0.22 -0.20; Rh(s) 0.01 2.15 -0.14; H(l) 1.99 2.00 2.35; H(l) -0.66 3.70 2.46; H(l) -2.46 0.08 2.23"}, "notes": ["So that value says nothing of the layer's effect, and isn't given."], "run_times": ["a search for a fragment's layers with the learned potential PET-MAD (136 atoms): 3,012 s on 16 vCPUs (AMD EPYC).", "anneals by molecular dynamics, and relaxations with a learned potential, and not DFT (88 atoms): 107 s on one shared H100.", "relaxations with a learned potential, and not DFT, 2 runs (88 to 90 atoms): 1 to 3 s each on one shared H100.", "rev-vdW-DF2 relaxation of a slab in our DFT code, 10 runs (88 to 90 atoms): 61 to 672 s each on 16 vCPUs (AMD EPYC, Intel Xeon).", "rev-vdW-DF2 single point on a slab in our DFT code, with a search for lower electronic states, 4 runs (88 to 90 atoms): 24 to 430 s each on 16 vCPUs (AMD EPYC, Intel Xeon).", "a search for a fragment's poses with the learned potential PET-MAD (66 atoms): 126 s on 16 vCPUs (AMD EPYC).", "a search for a fragment's poses among spectators with the learned potential PET-MAD (90 atoms): 539 s on 16 vCPUs (Intel Xeon).", "r²SCAN+rVV10 single point on a slab in our DFT code, with a search for lower electronic states, 2 runs (88 to 90 atoms): 127 to 148 s each on 16 vCPUs (AMD EPYC).", "optB88-vdW single point on a slab in our DFT code, with a search for lower electronic states, 2 runs (88 to 90 atoms): 61 to 74 s each on 16 vCPUs (AMD EPYC).", "RPBE single point on a slab in our DFT code, with a search for lower electronic states, 2 runs (88 to 90 atoms): 41 to 103 s each on 16 vCPUs (AMD EPYC, Intel Xeon).", "rev-vdW-DF2 force constants of an adsorbate by finite differences in our DFT code (90 atoms): 556 s on 16 vCPUs (Intel Xeon)."]}